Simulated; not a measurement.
{"formula": "Cu3Se2", "space_group": "P-42_1m", "property": "optical response and colour of a metal", "method": {"name": "r²SCAN", "program": "dft", "known_error": "In our tests on 21 metals, its reflectance near 633 nm missed the measured one by 4 percentage points in the median, but by 19 to 28 in copper, TiN and AuAl₂, and in an earlier test by 38 in VN."}, "notes": ["The spectrum is that of independent particles, without local fields or spin–orbit coupling. The free electrons' damping isn't calculated, but taken as 0.1 eV. The transitions between bands are smeared by 0.1 eV, and their lifetimes, which would smooth peaks and dips, are left out.", "A reflectance is a flat surface's at normal incidence, and the colour is that of its mirror reflection in daylight. They and ε are means over polarisations. The film is free-standing and has that mean ε, and the sunlight is AM1.5G. The sphere is far smaller than the wavelength, and a value for a range is a mean over photon energy. The dip is the lowest clear local minimum from 390 to 750 nm, and its place is only rough.", "r²SCAN puts the filled d bands of Cu too high, so any transitions from them begin too low, in a true metal by some tenths of an eV. These are the figures of the magnetic order that is given, and can change much with that order. The plasma energy and colour can be far off if the moments are false.", "The lowest plasmon is taken as the first energy at which ε₁ rises through zero with an ε₂ under 2, or under 5 if that zero is sharp. The strongest peak of energy loss can lie far higher. Over 8 eV ε₁ often grazes zero, so the plasmon can be many eV wide, and another zero could have counted. Its energy hasn't been tested against measurement."], "caution": "The crystal's structure or ground state is in some doubt; see the notes after the results.", "values": {"unscreened_plasma_energy_of_free_electrons_eV": 2.17, "least_unscreened_plasma_energy_over_polarisations_eV": 2.11, "polarisation_of_plasmon_and_onset": "none, as they are those of the mean ε", "lowest_plasmon_eV": 17.31, "interband_onset_eV": null, "reflectance_percent": {"450 nm": 25, "550 nm": 20, "633 nm": 18, "650 nm": 19}, "permittivity_at_633_nm": {"ε1": 3.2, "ε2": 3.3}, "dip_in_reflectance": {"wavelength_nm": 620, "reflectance_percent": 17}, "interband_ε2": {"0.5 eV": 21, "0.75 eV": 20, "1 eV": 17, "1.25 eV": 14, "1.5 eV": 6.4, "2 eV": 3.1, "3 eV": 4.6, "5 eV": 7.7}, "colour_CIELAB": {"L*": 52, "a*": 2, "b*": -9, "C*": 9}, "sunlight_absorbed_by_an_opaque_piece_percent": 66, "daylight_through_a_10_nm_film_percent": 69, "width_of_hyperbolic_range_eV": 0.0, "absorption_of_a_small_sphere_in_water_um2_per_um3": {"400 to 700 nm": 10, "700 to 1350 nm": 13}, "mean_interband_ε2_from_800_to_2500_nm": 15}, "structure": {"cell": {"a": 6.336, "c": 4.32}, "sites": [["Cu", "2a", 0, 0, 0], ["Cu", "4e", 0.145, 0.645, 0.2396], ["Se", "4e", 0.2697, 0.7697, 0.7356]], "relaxed_in": "r²SCAN", "starting_structure": "a measured one from the Crystallography Open Database"}, "ground_state": {"method": "r²SCAN", "program": "dft", "energy_above_hull_meV_per_atom": 0, "magnetic_order": "ferromagnetic", "kind_of_order_is_decided_in_this_method": false}, "notes_on_the_results": {"notes": ["The DFT code found the electrons' ground state again for the spectrum, with its own PAW datasets, at the structure that an earlier build had relaxed. Its warning of lost_moment is only that some moments ended smaller than they began. We checked that they keep the ground state's order, and roughly its sizes. The spectrum's ε₁ includes, at each photon energy, the part from the empty bands above those that are summed, and from the atoms' cores where their datasets allow that.", "The free electrons' plasma energy is 2.17 eV (2.2 across c and 2.1 along c). The mean ε₁ first rises through zero at 0.49 eV, but with an ε₂ of 24 that is too damped to count as a plasmon. The lowest zero that is sharp, or has little loss, is the plasmon at 17.31 eV.", "Up to 8 eV, the mean ε₂ of the transitions between bands has a local peak of 11 at 4.4 eV. It is already over 1 at 0.3 eV, the lowest energy that is looked at, so no onset is given. A clear window, in which it stays under 1 just above the plasmon, is looked for only where the plasmon lies under 5 eV.", "At 633 nm, depending on the polarisation, it reflects 16% across c and 22% along c, a contrast of 6 points.", "Between 0.5 and 5 eV, a small sphere of it in water absorbs with its most prominent peak at 1.76 eV, where its cross-section for each volume is 20 μm² per μm³ and ε is 0.02 + 4.9i for the polarisation that absorbs most. By 5 eV that cross-section has risen further, to 46. The sphere's plasmon needs ε₁ near −3.5 and a small ε₂.", "From 1.21 eV to 1.75 eV, ε₁ is negative for one polarisation and positive for another, and that is the widest of several such stretches. But to count as hyperbolic it has to be larger in size than ε₂ in both, and no such range is 0.05 eV wide. Within that stretch it comes nearest at 1.44 eV, where ε is −4.4 + 9.1i across c and 3.4 + 4.8i along c.", "The remaining notes are on the crystal's structure and ground state.", "The magnetic order is undecided, since the lowest states are too close to rank with confidence. DFT often gives a metal weak moments that the real one lacks, so this one's may not be real."]}, "run_times": {"this_property": ["r²SCAN single point with independent-particle optics (10 atoms, 504 k-points, 53 empty bands, k·p interpolation between 252 of the k-points, spin-polarised): 2.1 min on 16 vCPUs (Intel Xeon)."]}}